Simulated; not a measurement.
{"what": "The passage of one Na atom through graphene with a trivacancy.", "series": ["Metals through graphene with a trivacancy (the metal changes)", "Na through openings in graphene (the opening changes)"], "method": "Plane-wave PAW DFT in our DFT code, with a smooth cutoff about 390 eV, Gaussian smearing of 0.05 eV, a dipole correction and a search for lower electronic states at each minimum and top. Structures, and every value that names no other method, are from r²SCAN+rVV10 on a shifted 2×2 k-mesh, at its own lattice constant. The values of HSE06+rVV10, rev-vdW-DF2, RPBE are single points at those structures, and not their own minima or saddles. HSE06's rVV10 has our DFT code's own fitted damping. RPBE has no dispersion. VASP 6.6.1 repeated r²SCAN+rVV10's single points with its own PAW datasets, at 600 eV. Each value under energies includes the change that r²SCAN+rVV10 gave on a shifted 4×4 k-mesh. The periodic cell is neutral, with one guest, and the sheet free-standing, with no substrate, metal film or field. Energies are static, with no zero-point or thermal terms, and with collinear spin and no spin–orbit coupling.", "search": "The learned potential PET-MAD-S 1.6 proposed the structures: it dropped the atom on up to ten spots of each face (or of one, where they're alike) and put it at 16 random places in the sheet, all within 2.9 Å of the defect's middle, and relaxed 5 ways through, of which 1 had its minima relaxed in DFT. The minima and tops given here were then relaxed in r²SCAN+rVV10, with every atom free and the cell fixed, the tops by a climbing elastic band. The atom was also dropped into the widest channel in r²SCAN+rVV10 itself. The path is the lowest over all those hops, which may be joined through copies by symmetry. Hops that looked far lower than the highest weren't climbed. No path was tried on which the atom stays behind in place of one of the sheet's, so a lower route may exist.", "lab_check": "The barriers are unchecked, as we found no measured one for a metal's passage through a known opening. Against related measurements, mostly on supported sheets or bulk crystals, r²SCAN+rVV10 missed two of our marks. Taking a top under the free atom's energy plus 0.3 eV as passable, it gave 4 of 5 reported outcomes (3 of them inferred with DFT's help), but not the only one that was blocked, Au at bilayer silica. For K on graphene it gave a binding 46% (0.46 eV) stronger, and a height just over 7% lower, than those on graphite, against marks of 25% and 7%. It met our marks on 6 bond lengths in graphene's holes (1.2% off on average; 4 are EXAFS fits of N-doped carbon powders) and on adatoms' sites and magnetism (5 of 6 right, but not Co's site).", "known_errors": "The search can miss a lower path or minimum. A second one, with other random starts and twice the effort, moved 5 of 58 random cases' barriers by over 0.1 eV: one down by 0.4 eV (53%), and four up by 8 to 14%. Another learned potential led DFT to a barrier over 0.1 eV lower in 2 of 27 (by 4 to 5%), and to such a deeper minimum in 1 of 28 (by 7% of its binding). Cells about twice as large moved 10 barriers by 0.05 eV on average (1.5% of their mean, but 45% of the smallest), and their binding energies by up to 7%, though the cases that depend most on the k-mesh weren't among them. In 4 cases VASP, on the same structures, differed by up to 0.02 eV in the barrier (at most 8%) and up to 0.13 eV in the binding energy (29% of that one).", "definitions": "A minimum counts if the guest has pulled none of the sheet's atoms from its place and lies within 3.7 Å of the defect's axis, or else only where no other was found. A landing is the lowest such one that an atom dropped from that side relaxed into, which can lie within the sheet, or at which the proposed paths stopped at over 0.5 Å from the middle on that side, if the way from there has the same top. A barrier is the path's top over that landing, so it leaves out the energy to get away again afterwards. The binding energy is the free atom's and the empty sheet's, less that of the deepest minimum that counts, which needn't lie on the path. A height is over the sheet's middle plane, as that lies about the atom. The solid metal is bcc Na.", "empty_sheet": {"cell": "C69", "unstrained_lattice_constant_A": 2.455, "faces_are_alike": true, "widest_straight_channel_radius_to_the_nuclei_A": 1.91, "buckling_A": 0.0, "cell_moment_muB": {"r²SCAN+rVV10": 1.0, "HSE06+rVV10": 1.0, "rev-vdW-DF2": 1.0, "RPBE": 1.0, "r²SCAN+rVV10 in VASP": 1.0}, "about_the_moments": "On the finer k-mesh r²SCAN+rVV10 gives the cell 0.5 μB, so these moments, and the splitting of any levels, come partly from the coarser one.", "work_function_of_the_upper_face_eV": 4.8, "about": "This is the lowest form that was found from starts near the plain cut. One whose atoms have hopped to other sites could be lower.", "largest_move_as_the_opening_relaxed_A": 0.47}, "free_atom_moment_muB": {"r²SCAN+rVV10": 1.0, "HSE06+rVV10": 1.0, "rev-vdW-DF2": 1.0, "RPBE": 1.0, "r²SCAN+rVV10 in VASP": 1.0}, "energies": {"barrier_from_above_eV": {"r²SCAN+rVV10": 1.77, "HSE06+rVV10": 1.95, "rev-vdW-DF2": 2.13, "RPBE": 2.36, "r²SCAN+rVV10 in VASP": 1.76}, "binding_energy_eV": {"r²SCAN+rVV10": 2.42, "HSE06+rVV10": 2.44, "rev-vdW-DF2": 2.39, "RPBE": 2.07, "r²SCAN+rVV10 in VASP": 2.43}, "top_over_the_free_atom_eV": {"r²SCAN+rVV10": -0.65, "HSE06+rVV10": -0.49, "rev-vdW-DF2": -0.26, "RPBE": 0.29, "r²SCAN+rVV10 in VASP": -0.67}, "deepest_minimum_over_the_solid_metal_eV": {"r²SCAN+rVV10": -1.28}, "top_over_the_solid_metal_eV": {"r²SCAN+rVV10": 0.48}, "deepest_minimum_over_an_adatom_on_the_perfect_sheet_eV": {"r²SCAN+rVV10": -1.49, "HSE06+rVV10": -1.64, "rev-vdW-DF2": -1.68, "RPBE": -1.63}, "top_over_an_adatom_on_the_perfect_sheet_eV": {"r²SCAN+rVV10": 0.27, "HSE06+rVV10": 0.3, "rev-vdW-DF2": 0.45, "RPBE": 0.73}}, "agreement": {"barrier_from_above": "The 4 functionals span 0.59 eV (33% of r²SCAN+rVV10's value), and agree on the sign.", "binding_energy": "The 4 functionals span 0.37 eV (15% of r²SCAN+rVV10's value), and agree on the sign.", "top_over_the_free_atom": "The 4 functionals span 0.94 eV (145% of r²SCAN+rVV10's value), and differ in sign."}, "rates": {"about": "log₁₀ of the passages a second of an atom at the upper landing, by Arrhenius's law with an assumed, and not calculated, attempt frequency of 10¹³ per second. It leaves out getting away on the far side, and the atom's leaving by easier ways.", "at_100_C": {"r²SCAN+rVV10": -10.9, "HSE06+rVV10": -13.3, "rev-vdW-DF2": -15.8, "RPBE": -18.9, "spread_in_decades": 8.0}, "at_400_C": {"r²SCAN+rVV10": -0.3, "HSE06+rVV10": -1.6, "rev-vdW-DF2": -2.9, "RPBE": -4.7, "spread_in_decades": 4.4}}, "landing_from_above": {"height_A": 1.75, "nearest_neighbours_A": {"C": [2.37, 2.61]}, "guest_hirshfeld_moment_muB": 0.0, "guest_bader_charge_e": 0.88, "largest_move_of_a_sheet_atom_A": 0.35, "cell_moment_muB": {"r²SCAN+rVV10": 0.08, "HSE06+rVV10": 0.0, "rev-vdW-DF2": 0.13, "RPBE": 0.15, "r²SCAN+rVV10 in VASP": 0.07}, "work_function_of_the_upper_face_eV": 4.16}, "top_of_the_path": {"height_A": -0.11, "nearest_neighbours_A": {"C": [2.03, 2.16, 2.16, 2.27, 2.45, 2.45]}, "guest_hirshfeld_moment_muB": 0.09, "guest_bader_charge_e": 0.84, "largest_move_of_a_sheet_atom_A": 0.53, "cell_moment_muB": {"r²SCAN+rVV10": 1.0, "HSE06+rVV10": 1.0, "rev-vdW-DF2": 0.98, "RPBE": 1.0, "r²SCAN+rVV10 in VASP": 1.0}, "work_function_of_the_upper_face_eV": 4.17, "energy_of_bending_the_sheet_alone_eV": 0.78}, "path": {"about": "From above to below, in r²SCAN+rVV10, without the finer mesh. Energies count from the landing from above, and the images' include the smearing's entropy.", "steps": [{"minimum_eV": 0.0, "height_A": 1.75, "nearest_neighbours_A": {"C": [2.37, 2.61]}}, {"hop": "climbed", "top_eV": 1.7, "images_height_A": [1.75, 1.63, 1.36, 0.64, -0.11, -1.11, -1.75], "images_eV": [0.0, -0.04, 0.13, 0.99, 1.71, 0.45, 0.01], "images_cell_moment_muB": [0.1, 1.0, 1.0, 1.0, 1.0, 1.0, 0.1]}, {"minimum_eV": 0.0, "height_A": -1.75, "nearest_neighbours_A": {"C": [2.37, 2.61]}}], "crosses_this_far_from_the_axis_A": 0.2}, "structures": {"about": "Cartesian positions in Å, from r²SCAN+rVV10, of the guest and of 24 of the sheet's atoms about its way.", "cell": [[14.728, 0.0, 0.0], [-7.364, 12.755, 0.0], [0.0, 0.0, 14.0]], "empty": ["C -1.23 2.19 0.00", "C 0.00 1.60 0.00", "C -1.24 3.63 0.00", "C 2.44 -4.03 0.00", "C 1.39 -1.63 0.00", "C 2.46 -2.60 0.00", "C 2.37 -0.11 0.00", "C 3.69 -0.62 0.00", "C 1.23 2.19 0.00", "C 2.40 1.37 0.00", "C 0.00 4.33 0.00", "C 1.24 3.63 0.00", "C 3.74 -2.02 0.00", "C 3.64 2.16 0.00", "C -3.69 -0.61 0.00", "C -2.44 -4.03 0.00", "C -3.74 -2.02 0.00", "C -2.46 -2.60 0.00", "C -2.38 -0.10 0.00", "C -3.65 2.17 0.00", "C -2.40 1.37 0.00", "C 0.00 -3.87 0.00", "C -1.38 -1.64 0.00", "C 0.00 -2.23 0.00"], "landing_from_above": ["Na -0.01 -0.35 1.81", "C -1.19 2.19 0.14", "C 0.00 1.50 0.33", "C -1.23 3.63 0.03", "C 2.44 -4.03 -0.01", "C 1.39 -1.64 0.00", "C 2.47 -2.60 -0.01", "C 2.38 -0.09 0.02", "C 3.69 -0.61 0.00", "C 1.19 2.19 0.13", "C 2.38 1.39 0.05", "C 0.00 4.34 0.03", "C 1.23 3.63 0.03", "C 3.74 -2.01 -0.01", "C 3.64 2.17 0.00", "C -3.68 -0.61 0.00", "C -2.45 -4.03 -0.02", "C -3.74 -2.01 -0.01", "C -2.47 -2.60 -0.01", "C -2.37 -0.10 0.02", "C -3.63 2.17 0.01", "C -2.38 1.39 0.06", "C 0.00 -3.87 -0.02", "C -1.40 -1.63 0.00", "C 0.00 -2.24 -0.02"], "top_of_the_path": ["Na 0.00 -0.19 -0.21", "C -1.25 2.28 -0.25", "C 0.00 1.83 -0.48", "C -1.25 3.70 -0.10", "C 2.46 -4.08 0.04", "C 1.35 -1.86 -0.01", "C 2.48 -2.66 0.03", "C 2.44 -0.01 -0.06", "C 3.69 -0.61 0.01", "C 1.25 2.28 -0.25", "C 2.41 1.44 -0.13", "C 0.00 4.39 -0.08", "C 1.25 3.70 -0.11", "C 3.74 -2.02 0.04", "C 3.66 2.20 -0.05", "C -3.69 -0.61 0.01", "C -2.46 -4.08 0.04", "C -3.74 -2.02 0.05", "C -2.48 -2.66 0.03", "C -2.44 -0.02 -0.05", "C -3.65 2.20 -0.04", "C -2.41 1.44 -0.12", "C 0.00 -3.98 0.02", "C -1.35 -1.86 0.00", "C 0.00 -2.45 0.01"]}, "run_times": ["relaxation with r²SCAN+rVV10 in our DFT code (2 atoms): 4 s on 8 vCPUs (AMD EPYC).", "starting structures, relaxed by the learned potential PET-MAD-S 1.6 (69 atoms): 50 s on 4 vCPUs (AMD EPYC).", "r²SCAN+rVV10 relaxations in our DFT code, with searches for lower electronic states, 20 runs (69 to 70 atoms): 84 to 219 s each on 16 vCPUs (AMD EPYC).", "a search for resting places and paths, by the learned potential PET-MAD-S 1.6 (70 atoms): 297 s on 8 vCPUs (AMD EPYC).", "r²SCAN+rVV10 climbing elastic band in our DFT code, with a search for lower electronic states at its top (70 atoms): 733 s on 16 vCPUs (AMD EPYC).", "single points in our DFT code, with searches for lower electronic states, by r²SCAN+rVV10, rev-vdW-DF2, RPBE, 4 runs (1 to 70 atoms): 38 to 450 s each on 16 vCPUs (AMD EPYC).", "HSE06+rVV10 single point in our DFT code, started from r²SCAN+rVV10's, with searches for lower electronic states, 4 runs (1 to 70 atoms): 14 to 26 s each on one H200.", "single points in our DFT code, with searches for lower electronic states, by r²SCAN+rVV10 (69 atoms): 113 s on 16 vCPUs (AMD EPYC).", "r²SCAN+rVV10 relaxation of the solid metal in our DFT code (1 atoms): 13 s on 8 vCPUs (AMD EPYC)."]}